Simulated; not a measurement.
{"formula": "Tl2Ag3(PO4)3", "space_group": "C2/c", "property": "effective masses", "method": {"name": "r²SCAN without spin–orbit coupling or phonons, as the bare bands' conductivity masses, averaged over each edge's carriers at 300 K", "program": "The DFT code and BoltzTraP2 26.3.1"}, "notes": ["A carrier's mass is the harmonic mean over directions.", "The distance to the next band is the least at one k-point, among the states within 0.1 eV of the edge.", "Spin–orbit coupling on its heavy atoms can change the masses markedly.", "Coordinates of k are in the reciprocal axes of the conventional cell.", "The remaining notes are on the crystal's structure and ground state.", "r²SCAN puts Cu's and Ag's filled d levels too high, so such a compound's gap is typically 0.8 to 1.5 eV too narrow, and can close."], "caution": "Some of these results are doubtful; see the notes after them.", "structure": {"cell": {"a": 12.88, "b": 13.044, "c": 6.727, "beta": 114.53}, "sites": [["Tl", "8f", 0.2291, 0.3463, 0.1616], ["Ag", "4a", 0, 0, 0], ["Ag", "4e", 0, 0.2097, 0.25], ["Ag", "4e", 0, 0.5089, 0.25], ["P", "4e", 0, 0.7746, 0.25], ["P", "8f", 0.2327, 0.398, 0.6327], ["O", "8f", 0.0504, 0.2934, 0.9551], ["O", "8f", 0.0864, 0.1508, 0.719], ["O", "8f", 0.1492, 0.071, 0.3432], ["O", "8f", 0.1673, 0.3361, 0.4201], ["O", "8f", 0.1586, 0.4948, 0.624], ["O", "8f", 0.2637, 0.17, 0.1749]], "relaxed_in": "r²SCAN", "starting_structure": "a measured one from the Crystallography Open Database"}, "values": {"electron_mass_mₑ": 0.4, "electron_masses_by_direction_mₑ": {"at 7° from c": 0.38, "along b": 0.4, "at 7° from the normal to the bc plane": 0.44}, "electron_density_of_states_mass_mₑ": 0.4, "effective_density_of_conduction_states_at_300_K_per_cm3": 6.3e+18, "conduction_bottom_at": "Γ", "distance_to_the_next_conduction_band_eV": 1.49, "hole_mass_mₑ": 10, "hole_masses_by_direction_mₑ": {"at 18° from the normal to the bc plane": 4.2, "along b": 31, "at 18° from c": 43}, "hole_density_of_states_mass_mₑ": 13, "effective_density_of_valence_states_at_300_K_per_cm3": 1.2e+21, "valence_top_at": "zone-boundary point k = (0.5, 0.5, 0)", "distance_to_the_next_valence_band_eV": 0.0}, "ground_state": {"method": "r²SCAN", "program": "dft", "energy_above_hull_meV_per_atom": 1, "magnetic_order": "none"}, "notes_on_the_results": {"notes": ["The gap of these bands, 0.81 eV, is well under HSE06's with spin–orbit coupling, 2.05, so their edges may be other states than the real ones, or have other shapes."], "on_the_method": {"known_error": "We have no test on bands as narrow as its holes', whose masses depend strongly on the functional, and whose real carriers often hop as small polarons."}}, "run_times": {"this_property": ["r²SCAN single point with band energies, 5 runs (40 atoms, 45 k-points): from 24 s (bands at 39 k-points) to 2.1 min (bands at 320 k-points) on 16 vCPUs (AMD EPYC), summing to 5.8 min.", "BoltzTraP2, band interpolation and Boltzmann transport (40 atoms, 7 bands, 525 irreducible k-points): 5 s on 4 vCPUs (AMD EPYC).", "Together these used 94 vCPU-minutes."]}}